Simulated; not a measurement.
{"formula": "Li4FeSbO6", "space_group": "C2", "property": "refractive index and optical absorption", "method": {"name": "r²SCAN+U by independent particles, moved to HSE06's gap, without excitons, local fields, phonons or spin–orbit coupling", "program": "dft", "known_error": "We have no test on magnets, and in our tests on 54 other crystals with direct gaps over 1.2 eV, it missed the refractive index measured below the gap by 3% on average."}, "notes": ["In a magnet one shift for all transitions is crude, and those within an ion's own shell, which colour many such crystals, are missing. If p, d or f levels of Sb form a band edge, spin–orbit coupling mixes them, which can brighten a weak or forbidden transition, though not one that parity forbids.", "The onsets share the error of HSE06's gap. In our tests on 44 magnetic insulators of 3d metals, HSE06 missed the measured gap, mostly an edge of absorption, by 0.7 eV on average, and was usually too wide.", "The remaining notes are on the crystal's structure and ground state.", "In our tests on oxides, the gap in r²SCAN with a U missed measured ones by 0.5 eV on average, and was about as often too wide as too narrow.", "r²SCAN+U can choose the wrong magnetic order, or give one to a crystal that really has none."], "structure": {"cell": {"a": 5.173, "b": 8.922, "c": 5.151, "beta": 109.9}, "sites": [["Li", "2a", 0, 0, 0], ["Li", "2a", 0, 0.3187, 0], ["Li", "2a", 0, 0.6673, 0], ["Li", "2b", 0, 0.1607, 0.5], ["Fe", "2b", 0, 0.829, 0.5], ["Sb", "2b", 0, 0.4942, 0.5], ["O", "4c", 0.2242, 0.6578, 0.7348], ["O", "4c", 0.2407, 0.4865, 0.2714], ["O", "4c", 0.2503, 0.8392, 0.2677]], "relaxed_in": "r²SCAN+U (U = 2.5 eV on Fe)", "starting_structure": "a calculated one from the Open Quantum Materials Database"}, "values": {"refractive_index_at_long_wavelengths": 1.88, "electronic_permittivity": 3.53, "refractive_index_at_589_nm": 1.92, "refractive_index_at_589_nm_by_polarisation": {"perpendicular to the ab plane": 1.87, "at 4° from b": 1.94, "at 4° from a": 1.95}, "birefringence_at_long_wavelengths": 0.066, "birefringence_at_589_nm": 0.075, "abbe_number": 30, "onset_of_direct_absorption_at_1_per_μm_eV": 3.93, "onset_above_band_gap_eV": 0.11, "onset_of_direct_absorption_at_10_per_μm_eV": 4.83, "direct_absorption_at_589_nm_per_μm": 0, "efficiency_of_an_ideal_solar_cell_0.5_μm_thick_by_direct_absorption_percent": 0.1}, "ground_state": {"method": "r²SCAN+U", "program": "dft", "energy_above_hull_meV_per_atom": 0, "magnetic_order": "antiferromagnetic"}, "notes_on_the_results": {"notes": ["Every transition is moved up by 1.06 eV, which makes the least direct gap 3.85 eV, as in HSE06. The band gap in HSE06 is 3.82 eV, and without phonons nothing is absorbed between the two.", "The transition across r²SCAN+U's least direct gap is forbidden or nearly so: its Kane energy 2|p|²/m is under 0.01 eV. The first transition at that point whose mean Kane energy is 1 eV or more lies 2.14 eV higher.", "The polarisations' onsets lie close together: their spread, from where one reaches 1 per μm to where all do, is 0.07 eV.", "Up to 11 eV, the mean ε₂, smoothed by 0.1 eV, has peaks of 0.31 at 4.1 eV, 1.9 at 5.1 eV, 3.4 at 6.0 eV and 2.7 at 7.3 eV."]}, "run_times": {"this_property": ["HSE06 single point with band energies (24 atoms, 32 k-points, bands at 6 k-points, spin-polarised): 50 s on 16 vCPUs (AMD EPYC).", "r²SCAN+U single point with independent-particle optics (24 atoms, 180 k-points, 90-point k-mesh for the optics, 146 bands, k·p interpolation between the k-points, spin-polarised): 1.7 min on 16 vCPUs (Intel Xeon).", "r²SCAN+U single point with independent-particle optics (24 atoms, 180 k-points, 1 k-point for the optics, 44 empty bands, spin-polarised): 45 s on 16 vCPUs (AMD EPYC).", "Together these used 53 vCPU-minutes."]}}